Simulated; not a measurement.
{"formula": "Rb4Fe2O5", "space_group": "C2/c", "property": "refractive index and optical absorption", "method": {"name": "r²SCAN+U by independent particles, moved to HSE06's gap, without excitons, local fields, phonons or spin–orbit coupling", "program": "dft", "known_error": "We have no test on magnets, and in our tests on 54 other crystals with direct gaps over 1.2 eV, it missed the refractive index measured below the gap by 3% on average."}, "notes": ["In a magnet one shift for all transitions is crude, and those within an ion's own shell, which colour many such crystals, are missing.", "The onsets share the error of HSE06's gap. In our tests on 44 magnetic insulators of 3d metals, HSE06 missed the measured gap, mostly an edge of absorption, by 0.7 eV on average, and was usually too wide.", "The remaining notes are on the crystal's structure and ground state.", "In our tests on oxides, the gap in r²SCAN with a U missed measured ones by 0.5 eV on average, and was about as often too wide as too narrow.", "r²SCAN+U can choose the wrong magnetic order, or give one to a crystal that really has none."], "caution": "The crystal's structure or ground state is in some doubt; see the notes after the results.", "values": {"refractive_index_at_long_wavelengths": 1.76, "electronic_permittivity": 3.09, "refractive_index_at_589_nm": 1.8, "refractive_index_at_589_nm_by_polarisation": {"at 36° from a": 1.72, "along b": 1.83, "at 50° from c": 1.86}, "birefringence_at_long_wavelengths": 0.114, "birefringence_at_589_nm": 0.137, "abbe_number": 22, "onset_of_direct_absorption_at_1_per_μm_eV": 4.04, "onset_above_band_gap_eV": 0.2, "onset_of_direct_absorption_at_10_per_μm_eV": 4.25, "direct_absorption_at_589_nm_per_μm": 0, "efficiency_of_an_ideal_solar_cell_0.5_μm_thick_by_direct_absorption_percent": 0.0}, "structure": {"cell": {"a": 7.122, "b": 17.53, "c": 7.255, "beta": 104.42}, "sites": [["Rb", "4e", 0, 0.0216, 0.25], ["Rb", "4e", 0, 0.4632, 0.25], ["Rb", "8f", 0.1466, 0.3211, 0.6133], ["Fe", "8f", 0.1494, 0.1549, 0.9032], ["O", "4c", 0.25, 0.25, 0], ["O", "8f", 0.1284, 0.1481, 0.6324], ["O", "8f", 0.2172, 0.4228, 0.9578]], "relaxed_in": "r²SCAN+U (U = 2.5 eV on Fe)", "starting_structure": "a calculated one from the Materials Project"}, "ground_state": {"method": "r²SCAN+U", "program": "dft", "energy_above_hull_meV_per_atom": 0, "magnetic_order": "antiferromagnetic"}, "notes_on_the_results": {"notes": ["Every transition is moved up by 0.94 eV, which makes the least direct gap 3.89 eV, as in HSE06. The band gap in HSE06 is 3.84 eV, and without phonons nothing is absorbed between the two.", "The transition across r²SCAN+U's least direct gap, at Γ, is weak: its Kane energy 2|p|²/m is 0.17 eV, as a mean over polarisations. The first transition at that point whose mean Kane energy is 1 eV or more lies 2.70 eV higher.", "Some polarisation reaches 1 per μm at 3.94 eV, and at 4.21 eV all of them do, a spread of 0.27 eV. The first polarisation lies at 47° from a and the last at 37° from a, 83° apart.", "Up to 11 eV, the mean ε₂, smoothed, has 6 peaks, of which the lowest in energy and the most prominent are 1.3 at 4.4 eV, 2.9 at 5.6 eV, 3.1 at 6.8 eV and 2.6 at 7.5 eV.", "The remaining notes are on the crystal's structure and ground state.", "Learned potentials relaxed some other structures of this formula and put them higher, and DFT didn't calculate them, so one may still be lower."]}, "run_times": {"this_property": ["HSE06 single point with band energies (22 atoms, 20 k-points, bands at 3 k-points, spin-polarised): 98 s on 16 vCPUs (AMD EPYC).", "r²SCAN+U single point with independent-particle optics, 2 runs (22 atoms, 108 k-points, spin-polarised): 95 s (1 k-point for the optics, 60 empty bands) and 36 min (105 empty bands) on 16 vCPUs (AMD EPYC).", "Together these used 11 vCPU-hours."]}}